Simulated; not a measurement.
{"formula": "PtS", "space_group": "P4_2/mmc", "property": "relaxed structure and ground state", "method": {"name": "rVV10", "program": "VASP 6.6.1", "in_general": "The crystal is relaxed with density functional theory in VASP, a plane-wave PAW code, using rVV10, a nonlocal van der Waals functional, with spin. DFT starts from a learned potential's guess (PET-MAD or PET-OMat) where that lies near the starting structure, and from the starting structure too where the guess goes far. A few collinear magnetic orders are tried wherever a moment survives, and the relaxation keeps the starting symmetry unless such an order lowers it. All this is at 0 K, for perfectly ordered crystals, without zero-point energy, spin–orbit coupling or a Hubbard U. VASP gives the energies, forces and stresses, and our own optimiser moves the atoms and the cell, with the stress corrected for the finite cutoff."}, "structure": {"cell": {"a": 3.541, "c": 6.217}, "sites": [["Pt", "2c", 0, 0.5, 0], ["S", "2e", 0, 0, 0.25]], "relaxed_in": "rVV10", "starting_structure": "a measured one from the Crystallography Open Database", "before_relaxation": {"space_group": "P4_2/mmc", "cell": {"a": 3.47, "c": 6.1}, "sites": [["Pt", "2c", 0, 0.5, 0], ["S", "2e", 0, 0, 0.25]]}}, "values": {"volume_Å3_per_atom": 19.49, "density_g_per_cm3": 9.68, "formation_energy_eV_per_atom": -0.437, "band_gap_eV": 0.29, "least_direct_gap_eV": 0.29, "magnetic_order": "none"}, "measured": ["Measured at an unlisted temperature: a = 3.470 Å and c = 6.100 Å (Bannister, Mineralogical Magazine and Journal of the Mineralogical Society, 1932; COD 1011334). Cells that old were often given in kX units, and so may be 0.2% too short. The relaxed volume is 6.1% larger."], "notes_on_the_results": {"notes": ["Relaxed PtS: space group P4_2/mmc, 4 atoms in the primitive cell, 19.49 Å³ per atom, 9.68 g/cm³", "Neighbours: Pt has 4 S at 2.36 Å [PtS₄ square, angles 83 to 97°]. S has 4 Pt at 2.36 Å. The shortest Pt–Pt distance is 3.54 Å.", "Formation energy: −0.437 eV per atom, from fcc Pt (space group Fm-3m) and orthorhombic S₈ (space group Fddd).", "Magnetism: no moments survive from a start with parallel spins.", "Band gap (rVV10): 0.29 eV, direct, at M."]}, "run_times": {"this_calculation": ["VASP, rVV10 single point, 3 runs (4 atoms): from 21 s (75 k-points, spin-polarised, light settings) to 34 s (288 k-points) on 16 vCPUs, summing to 82 s.", "The learned potential PET-OMat, finite-difference Hessian to precondition DFT's relaxation (4 atoms): 11 s on 4 vCPUs (AMD EPYC).", "VASP, rVV10 relaxation (4 atoms, 128 k-points, 3 steps): 72 s on 16 vCPUs (Intel Xeon).", "VASP, rVV10 single point with band energies (4 atoms, 294 k-points, bands at 165 k-points): 2.0 min on 16 vCPUs (AMD EPYC).", "Together these used 73 vCPU-minutes."]}}